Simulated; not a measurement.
{"material": "amorphous Co₅₆B₂₈Hf₁₀Ni₆", "nominal_atomic_percent": {"B": 28.0, "Co": 56.0, "Hf": 10.0, "Ni": 6.0}, "how_its_cells_were_made": "The learned potential PET-OMat-S 1.0 cooled 4 melts of about 100 atoms (starting temperature 3600 to 4000 K) at 99 to 110 K/ps, with its pressure corrected to DFT's, to 45% of their starting temperature, and then to 300 K in a few ps. VASP, in r²SCAN at one k-point, with collinear spin from a ferromagnetic start, then relaxed each glass's atoms and volume at 0 K. So fast a quench leaves more disorder than a real glass has, and the composition may really crystallise or unmix.", "cell": "Number 3 of 4. One cell's values scatter about the glass's.", "atoms_in_the_cell": {"B": 28, "Co": 56, "Hf": 10, "Ni": 6}, "structure": {"method": "A learned potential's quench, relaxed in r²SCAN by VASP.", "cubic_cell_side_angstrom": 10.054, "positions_angstrom": {"B": [[2.78, 0.62, 2.76], [9.41, 8.18, 2.49], [9.04, 7.29, 9.78], [4.18, 3.32, 2.34], [4.57, 5.17, 1.8], [3.74, 6.41, 6.39], [2.85, 5.27, 5.27], [0.98, 2.6, 4.18], [0.44, 4.24, 6.4], [1.01, 1.11, 3.02], [9.54, 4.35, 1.24], [6.78, 5.56, 3.82], [7.73, 2.11, 8.14], [6.88, 9.05, 3.58], [6.58, 6.62, 5.18], [1.7, 1.8, 8.3], [5.62, 4.0, 0.99], [1.16, 8.12, 7.87], [2.28, 7.29, 2.72], [5.83, 1.17, 5.4], [5.49, 9.95, 4.2], [6.75, 3.2, 7.17], [2.32, 9.27, 5.39], [3.23, 4.53, 8.95], [4.1, 9.67, 0.2], [9.99, 5.2, 7.72], [2.72, 2.57, 9.5], [8.04, 8.27, 8.66]], "Co": [[7.66, 3.88, 1.39], [9.22, 3.26, 4.98], [5.83, 3.98, 3.13], [5.78, 0.61, 9.9], [7.77, 7.19, 3.36], [3.15, 3.34, 4.77], [7.12, 6.64, 9.44], [9.48, 0.1, 2.16], [4.64, 3.02, 9.01], [0.9, 8.0, 1.28], [4.96, 5.42, 9.85], [3.68, 9.32, 3.98], [7.33, 7.65, 6.84], [3.61, 4.49, 6.99], [5.99, 2.16, 1.45], [1.7, 0.06, 7.3], [5.0, 7.82, 0.42], [8.85, 8.93, 4.31], [6.54, 5.91, 1.62], [5.72, 1.39, 7.55], [6.82, 9.56, 5.6], [9.02, 6.37, 1.43], [0.76, 8.07, 5.74], [7.58, 0.17, 8.48], [3.12, 8.94, 1.7], [1.09, 4.63, 4.51], [2.7, 7.18, 4.69], [7.13, 4.18, 5.29], [9.74, 0.98, 4.53], [0.88, 3.28, 0.3], [1.59, 6.02, 6.78], [7.72, 1.74, 6.11], [3.56, 0.77, 8.72], [8.71, 3.7, 7.34], [5.04, 7.87, 5.67], [4.17, 0.16, 6.16], [9.81, 2.72, 2.5], [3.14, 6.55, 1.06], [8.85, 4.96, 9.41], [6.83, 3.65, 9.22], [5.24, 3.0, 5.73], [3.54, 6.54, 8.47], [1.29, 9.15, 3.5], [2.99, 8.2, 6.94], [4.54, 1.69, 3.63], [2.26, 1.12, 4.78], [0.84, 2.27, 6.3], [2.26, 2.66, 2.62], [3.09, 4.07, 0.82], [1.45, 3.82, 8.16], [9.54, 7.12, 7.88], [5.35, 9.87, 2.16], [2.57, 8.52, 9.35], [1.11, 5.12, 2.07], [4.9, 5.39, 4.98], [3.77, 1.53, 1.09]], "Hf": [[4.99, 7.32, 3.07], [8.44, 1.69, 0.42], [5.99, 5.5, 7.35], [7.41, 1.65, 3.46], [5.39, 8.71, 8.17], [1.19, 6.06, 9.61], [1.42, 0.65, 0.57], [9.26, 9.61, 6.81], [7.46, 8.76, 1.08], [8.98, 6.06, 5.6]], "Ni": [[3.18, 2.21, 6.92], [8.68, 4.82, 3.28], [9.82, 9.18, 9.38], [3.16, 5.24, 3.17], [0.37, 6.87, 3.55], [9.81, 1.57, 8.37]]}}, "density": {"method": "The volume that VASP's r²SCAN gave after the learned potential's quench.", "known_error": "Against 31 measured amorphous metals it was 3% high on average, and its root-mean-square error in a change was 9%.", "g_per_cm3": 9.38}}